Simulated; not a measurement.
{"formula": "MgHgTe2", "space_group": "I-42d", "property": "point defect", "of": {"defect": "Hg on Te's site"}, "method": {"name": "r²SCAN+rVV10 supercell at one k-point, searched from several starting structures in PBEsol, corrected for its size, and set against HSE06's band edges", "program": "VASP 6.6.1, with our DFT code for the band edges and the permittivity, and pydefect 0.10.1 for the correction"}, "notes": ["Charges from +2 to −4 were calculated, in a supercell of 48 atoms whose images lie 12.1 Å apart. There, at one mean-value k-point, away from Γ, VASP relaxed 20 defect structures with PBEsol, and then, with r²SCAN+rVV10, the best at each charge that the defect held. A relaxation stops, often at its first step in the second functional, once it is predicted to gain under 4 meV more in the first or 8 meV in the second, and that gain is counted. One that runs out of steps may have up to 50 meV left. The size correction (after Kumagai and Oba) uses a static permittivity of 12.3 to 13.8 by axis.", "Only the nearest neighbours are listed, so longer bonds may be left out.", "The remaining notes are on the crystal's structure and ground state.", "The gap in r²SCAN+rVV10 is typically 20 to 30% too narrow, by our tests.", "With spin–orbit coupling a gap in r²SCAN+rVV10 is usually too narrow, so it needn't be nearer the real one than the gap without."], "caution": "Some of these results are doubtful; see the notes after them.", "values": {"stable_charges": null, "transition_levels": null, "formation_energy_with_fermi_level_at_valence_band_top_eV": null, "formation_energy_with_fermi_level_in_mid_gap_eV": null}, "structure": {"cell": {"a": 6.464, "c": 13.029}, "sites": [["Mg", "4a", 0, 0, 0], ["Hg", "4b", 0, 0, 0.5], ["Te", "8d", 0.2431, 0.25, 0.125]], "relaxed_in": "r²SCAN+rVV10", "starting_structure": "a calculated one from the Alexandria database"}, "ground_state": {"method": "r²SCAN+rVV10", "program": "our DFT code", "energy_above_hull_meV_per_atom": 15, "magnetic_order": "none"}, "notes_on_the_results": {"notes": ["The band edges are HSE06's, by our DFT code, 1.6 eV apart. Aligned by the mean electrostatic potential, HSE06's valence-band top lies 0.24 eV below r²SCAN+rVV10's, and its conduction-band bottom 0.14 eV above r²SCAN+rVV10's, whose gap is 1.25 eV with the supercell's settings. These values leave out spin–orbit coupling, which narrows the ground state's gap by 0.24 eV. Unless it is said below, a deep level stays put while those edges move, so its depth changes by that edge's shift.", "The defect's levels aren't settled, since at a charge of −4 the whole cell rearranged. Started from the same rearrangement, the perfect supercell gains nothing that matters in PBEsol, so the rearrangement is the defect's own, and reaches too far for this cell.", "The study goes on without counting those runs of the defect, so none of the numbers below is settled. That leaves no calculated state at a charge of −4, though one there may be stable. It may lie far lower, so any formation energy below may be far too high, and any charge beyond those that were calculated is a guess. As the Fermi level rises through the gap, the defect's charge goes from +2 to 0, then −2. (+2/0) lies 0.75 eV above the valence-band top and 0.88 eV below the conduction-band bottom. It takes more than one electron at once (negative U), and there the charge +1 lies 0.37 eV higher. (0/−2) lies 1.56 eV above the valence-band top and 0.08 eV below the conduction-band bottom. It takes more than one electron at once, but there the charge −1 lies 0.08 eV higher, so near that a negative U isn't shown.", "At a charge of −2, it has 2 Mg at 2.62 to 3.07 Å and 2 Hg at 2.79 to 2.94 Å, where Te had 2 Mg at 2.78 Å and 2 Hg at 2.83 Å, and lies 0.8 Å off the site, and one Hg atom has moved 1.8 Å off its site. At a charge of 0, it has 1 Mg at 2.83 Å and 2 Hg at 3.01 Å, where Te had 2 Mg at 2.78 Å and 2 Hg at 2.83 Å (of which 1 Mg is now 3.50 Å away), and lies 1.0 Å off the site, and one Hg atom has moved 1.7 Å off its site. At a charge of +2, it has 2 Mg at 3.00 to 3.09 Å, 1 Hg at 3.18 Å and 1 Te at 3.62 Å, where Te had 2 Mg at 2.78 Å and 2 Hg at 2.83 Å (of which 1 Hg is now 4.69 Å away), and lies 1.2 Å off the site.", "Formation energy, not settled: 1.68 eV with the Fermi level in mid-gap (0.18 eV at the valence-band top and 1.53 eV at the conduction-band bottom), under the conditions of growth that favour the defect most, with chemical potentials, counted from the elements at 0 K, of 0.00 eV for Hg and −0.32 eV for Te, in equilibrium with elemental Hg and solid HgTe from the Materials Project. Under the conditions that favour it least, it costs 0.47 eV more. These energies put the crystal 15 meV per atom above its competing phases of other formulas, which is within the functional's error, so it is taken as level with them, which narrows the chemical potentials' range or fixes them.", "At a charge of +1 the defect can capture a hole from the valence-band top, which frees 1.12 eV. Its luminescence isn't settled, since its levels aren't, so these numbers are only for information. The atoms then move, by 22.8 amu^½ Å in mass-weighted distance, and give 0.51 eV to phonons, so the emission peaks at 0.61 eV. Of that relaxation, 0.11 eV is the correction for the cell's size, mostly for the ions' polarisation beyond it. The motion and its forces are only those within the cell. By the forces that set off that motion, the phonons' mean energy is 11 meV, and so the Huang–Rhys factor is 46. That makes the band 0.18 eV wide at half its height in the cold, and 0.39 eV at 300 K. The two states' parabolas cross 0.18 eV up, which is the classical barrier to capture without light. Any error in HSE06's gap passes into these energies. This capture is at the level (+2/+1), 1.12 eV above the valence-band top and 0.51 eV below the conduction-band bottom. That isn't among the levels above, since the state at a charge of +1 misses being stable by 0.37 eV where it comes nearest. In that state, with one unpaired electron and 63% of the atoms' spin on three Hg and two Te, it has 2 Hg at 2.83 to 2.87 Å and 2 Mg at 3.08 to 3.39 Å, where Te had 2 Mg at 2.78 Å and 2 Hg at 2.83 Å, and lies 0.4 Å off the site.", "At a charge of −4 at least one starting structure didn't settle, or rearranged the whole cell, and is left out. That near the conduction-band bottom, and at so high a charge, (0/−2) may not lie in the gap at all, given the error of the correction for the cell's size.", "These further numbers aren't settled. A state at a charge of −4 isn't counted, since the whole cell rearranged. If it is counted, then by r²SCAN+rVV10's own states, at +2, +1, 0, −1, −2 and −4, the uncounted state at a charge of −4 misses being stable by 0.55 eV.", "Another form of this crystal is 3 meV per atom lower, so this one may be unstable to a distortion that this supercell can't hold."], "on_the_method": {"known_error": "This sort of defect wasn't checked systematically, but donors' levels deeper than 0.1 eV were 0.4 eV from measured ones on average, and anion vacancies' 0.6 eV; formation energies were 0.5 eV off for Schottky and Frenkel pairs, nearly all in halides, and a like calculation of neutral oxygen vacancies was 0.8 eV off."}}, "run_times": {"this_property": ["Our DFT code, r²SCAN single point, 2 runs (8 atoms): 9 s (32 k-points) and 13 s (147 k-points) on 4 vCPUs (AMD EPYC).", "Our DFT code, r²SCAN single point with band energies, 3 runs (8 atoms): from 9 s (32 k-points, bands at 3 k-points) to 14 s (75 k-points, bands at 4 k-points) on 4 vCPUs (AMD EPYC), summing to 36 s.", "Our DFT code, HSE06 single point (8 atoms, 75 k-points): 50 s on 16 vCPUs (AMD EPYC).", "Our DFT code, r²SCAN DFPT Γ-point phonons, permittivity and Born charges with their ground state (8 atoms, 75 k-points, further k-points of its own for the field's response): 32 s on 16 vCPUs (AMD EPYC).", "pydefect, finite-size charge corrections, 30 runs: 2 to 3 s each on 4 vCPUs, summing to 71 s.", "Its runs, timed or not, include those on the perfect crystal, and any on an element, but not those behind its hull of competing phases."]}}